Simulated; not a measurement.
{"property": "XPS core-level shifts at a defect", "host": "wurtzite GaN", "formula": "GaN", "space_group": "P6_3mc", "defect": "Zn on a site of Ga next to a vacancy of N", "symbol": "Zn_Ga–v_N(0)", "charge": 0, "series": ["Core-level shifts of Zn in wurtzite GaN", "Core-level shifts of the host's atoms around a guest on a site of Ga next to a vacancy of N in wurtzite GaN"], "method": "Every value is calculated by DFT, and not measured, in the plane-wave PAW program VASP 6.6.1. The cell has 156 sites, on a lattice from r²SCAN in our DFT code, with one mean-value k-point, a cutoff of 410 eV, a finer grid for the density than usual and the PAW files Ga_d_GW, N and Zn. The start is the lowest state of this charge in an earlier search of many sites, shapes and spins, in r²SCAN and HSE06. Its relaxation is in the meta-GGA r²SCAN, as a closed shell. That state's bonds, charges and core levels are used to choose at most three atoms, within 5.5 Å of the defect. On that structure, r²SCAN, the screened hybrid HSE06 and the GGA PBEsol give each one's binding energy as the difference of two total energies (ΔSCF), without and with a whole core hole. Its electron leaves the cell, the valence electrons relax, and the atoms and the other core electrons are held. The hole has no spin, and there is no spin–orbit coupling. Such an energy holds a constant of the PAW file, so only its shift is given, from a reference in the same supercell. Our own code aligns each cell with the perfect one by its far atoms' core levels, and takes out the potential of a charged defect's images, as Kumagai and Oba's point charges (Phys. Rev. B 89, 195205) in the crystal's calculated static permittivity. Bader charges are from critic2, with the smooth valence density summed in the whole density's basins, so they can differ from all-electron ones. The warm-ups start from neutral atoms' density, which in a charged cell draws a harmless warning from VASP's mixer (BRMIX).", "definitions": "A positive shift is to a higher binding energy. It's that between two peaks of one sample, with one Fermi level, in the limit of few defects. A defect that moves the Fermi level also moves all the peaks together, which isn't counted. A charged defect's own potential is counted, with no screening by free carriers or by a nearby defect of the other sign. The initial-state part is from the Kohn–Sham core level in the ground state, and the screening part is the rest, which is negative where the electrons screen the hole better than at the reference. The final state is the one that an SCF with a closed shell reached, and there are no satellites, widths or intensities. Few atoms lie beside a dilute defect, so a shift doesn't show that its peak could be seen. A small v is a vacancy.", "lab_check": "This method missed its lab check, whose mark was a mean miss of 25%. On 36 shifts of a host's atom with one or two known bonds changed, r²SCAN's mean miss was 0.63 eV, or 56% of the measured shifts' mean size (59% in HSE06 and 52% in PBEsol). Of the 34 that were measured at 0.3 eV or more, it gave 33 the right sign and 1 almost no shift, but it gave the smaller shift of Si–H in silicon the wrong sign. All are lines of O, C, Si, Ge or As, so no metal's line was checked, and none was measured at a lone defect in a bulk crystal. They are of the same bond at a surface, at an interface or in a film, where its strain, screening and charge differ. Our shift was too large in 13 of the 14 where our defect was charged (mostly O–H), and too small in 15 of the 22 where it was neutral. On 6 shifts between two forms of a guest, mostly in heavily doped or implanted samples, r²SCAN's mean miss was 2.55 eV (89%), with every sign right. Most of that miss is from two shifts in SiO₂ between forms of opposite charge, which it made about 2.5 times too large.", "known_error": "In our tests in r²SCAN, a cell about twice as large moved 35 shifts at 16 charged defects by a mean 0.02 eV (1.5% of their mean size) and at most 0.08, and 12 shifts at 6 neutral ones by a mean 0.04 eV (6%) and at most 0.15, at a deep defect in silicon. A cutoff of 600 eV with harder PAW files for the light elements moved 20 shifts by a mean 0.01 eV (0.7%). Like atoms' core levels in the perfect cells differ by up to 0.04 eV, and mostly by under 0.01, so a shift of under 0.1 eV means little. Searching 61 defects again, with three times the random moves, found a lower state at 7 of their 183 stable charges (4%).", "notes": ["Any electrons in the empty site are counted in its neighbours' Bader charges, and can be shared out unevenly among like atoms, so only their sum is reliable."], "lines": [{"line": "Zn 2p", "atom": "Zn1", "which": "the defect's own Zn", "neighbours_in_r²SCAN": "3 N at 1.97 Å", "Bader_charge_in_r²SCAN_e": 0.97, "against": "the line of Zn_Ga(-1) in the same crystal", "shift_eV": {"r²SCAN": 1.1, "HSE06": 1.13, "PBEsol": 1.04}, "agreement_between_methods": "The three methods agree on the sign. They span 0.09 eV, or 8% of their mean size.", "parts_in_r²SCAN_eV": {"initial_state": 1.32, "screening": -0.22}, "alignment_and_images_included_in_r²SCAN_eV": 0.29, "reference_sites_in_r²SCAN": [{"neighbours": "4 N at 2.02 Å", "Bader_charge_e": 1.1}]}, {"line": "N 1s", "atom": "N5", "which": "the N whose bonds the defect changes most, or one of several such, which is on or near a site of its own, 2.0 Å from the nearest part of the defect", "neighbours_in_r²SCAN": "3 Ga at 1.91 to 1.94 Å and 1 Zn at 1.97 Å", "Bader_charge_in_r²SCAN_e": -1.59, "against": "the line of N in the perfect crystal", "shift_eV": {"r²SCAN": -0.35, "HSE06": -0.37, "PBEsol": -0.32}, "agreement_between_methods": "The three methods agree on the sign. They span 0.05 eV, or 14% of their mean size.", "parts_in_r²SCAN_eV": {"initial_state": -0.3, "screening": -0.05}, "alignment_and_images_included_in_r²SCAN_eV": -0.08, "reference_sites_in_r²SCAN": [{"neighbours": "4 Ga at 1.95 Å", "Bader_charge_e": -1.61}]}, {"line": "Ga 2p", "atom": "Ga2", "which": "the Ga whose bonds the defect changes most, or one of several such, which is on or near a site of its own, 1.9 Å from the nearest part of the defect", "neighbours_in_r²SCAN": "3 N at 1.95 to 1.96 Å", "Bader_charge_in_r²SCAN_e": 1.21, "against": "the line of Ga in the perfect crystal", "shift_eV": {"r²SCAN": 0.2, "HSE06": 0.27, "PBEsol": 0.19}, "agreement_between_methods": "The three methods agree on the sign. They span 0.08 eV, or 36% of their mean size.", "parts_in_r²SCAN_eV": {"initial_state": 0.57, "screening": -0.37}, "alignment_and_images_included_in_r²SCAN_eV": -0.08, "reference_sites_in_r²SCAN": [{"neighbours": "4 N at 1.95 Å", "Bader_charge_e": 1.61}]}], "structure_in_r²SCAN": {"shape": "One Zn lies on a 4-fold site of Ga, with 3 N at 1.97 Å. A 4-fold site of N is empty, 2.06 Å from the Zn.", "largest_force_eV_per_Å": 0.02, "triplet_above_the_closed_shell_at_this_structure_and_k_point_eV": 2.71, "nearest_and_most_shifted_atoms": {"columns": "atom, x, y and z (Å from the defect's middle), Bader charge (e), and initial-state shift (eV; Ga 2p, N 1s and Zn 2p) from its own site in the perfect crystal, or for one of the defect's own atoms from its reference", "rows": ["Zn1 -0.001 -0.001 -1.030 +0.97 +1.32", "Ga2 1.539 -0.889 1.661 +1.21 +0.57", "Ga3 -1.538 -0.888 1.664 +1.21 +0.57", "Ga4 -0.001 1.780 1.664 +1.22 +0.58", "N5 -1.643 -0.947 -1.564 -1.59 -0.30", "N6 1.644 -0.945 -1.565 -1.59 -0.30", "N7 0.001 1.895 -1.566 -1.59 -0.30", "Ga8 -1.599 -0.922 -3.504 +1.61 -0.10", "Ga9 1.598 -0.919 -3.505 +1.61 -0.10", "Ga10 -0.002 1.844 -3.506 +1.61 -0.09", "N11 -0.001 0.000 -4.146 -1.61 -0.04", "N12 3.152 0.003 1.031 -1.60 +0.14", "N13 1.580 2.730 1.030 -1.60 +0.14", "N14 -3.151 0.003 1.031 -1.60 +0.15", "N15 -1.574 -2.730 1.031 -1.60 +0.14", "N16 1.576 -2.731 1.031 -1.60 +0.13"]}, "references": {"Zn_Ga(-1)": "One Zn lies on a 4-fold site of Ga, with 4 N at 2.02 Å."}, "primitive_cell_Å": ["3.1839 0.0000 0.0000", "-1.5920 2.7574 0.0000", "0.0000 0.0000 5.1846"], "supercell_matrix": [[3, -1, 1], [-2, -3, 2], [1, -2, -2]], "nearest_image_Å": 12.6}, "run_times": ["r²SCAN relaxation in VASP, with core levels and a triplet's single point, 2 runs (155 to 156 atoms): 846 to 1,393 s each on 16 vCPUs (AMD EPYC).", "r²SCAN relaxation of the perfect cell in VASP, with core levels (156 atoms): 701 s on 16 vCPUs (AMD EPYC).", "r²SCAN single point in VASP, and its Bader charges in critic2, 3 runs (155 to 156 atoms): 572 to 624 s each on 16 vCPUs (AMD EPYC, Intel Xeon).", "r²SCAN single points without a core hole and with each, in VASP, from a semilocal warm-up, 4 runs (155 to 156 atoms): 970 to 1,586 s each on 16 vCPUs (AMD EPYC).", "HSE06 single point without a core hole, in VASP, from a semilocal warm-up, 3 runs (155 to 156 atoms): 2,467 to 3,015 s each on 16 vCPUs (AMD EPYC).", "HSE06 single point with a core hole, in VASP, from a semilocal warm-up, 6 runs (155 to 156 atoms): 1,786 to 3,369 s each on 16 vCPUs (AMD EPYC, Intel Xeon).", "PBEsol single points without a core hole and with each, in VASP, from a semilocal warm-up, 4 runs (155 to 156 atoms): 486 to 1,114 s each on 16 vCPUs (AMD EPYC).", "PBEsol single point without a core hole, in VASP, from a semilocal warm-up (156 atoms): 181 s on 16 vCPUs (Intel Xeon)."]}